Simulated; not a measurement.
{"formula": "Cs2SiB4S9", "space_group": "C2", "property": "electric field gradients and quadrupole couplings", "method": {"name": "r²SCAN+rVV10", "program": "dft", "known_error": "In our tests on 74 crystals, 83 quadrupole couplings of various elements lay typically 10% from the measured ones, and within 25% four times in five, though small ones can be far off."}, "notes": ["The gradients are for atoms at rest. Vzz is the tensor's principal value of largest size. A coupling is the size of eQVzz/h, for the isotope's tabulated quadrupole moment Q (Stone, IAEA, INDC(NDS)-0833, 2021). A site's number counts its element's sites in the structure's order.", "The remaining notes are on the crystal's structure and ground state.", "The gap in r²SCAN+rVV10 is typically 20 to 30% too narrow, by our tests."], "caution": "Some of these results are doubtful; see the notes after them.", "structure": {"cell": {"a": 10.95, "b": 12.652, "c": 8.09, "beta": 135.71}, "sites": [["Cs", "2a", 0, 0, 0], ["Cs", "2b", 0, 0.2618, 0.5], ["Si", "2a", 0, 0.4936, 0], ["B", "4c", 0.0674, 0.6492, 0.3944], ["B", "4c", 0.2298, 0.7922, 0.8211], ["S", "2b", 0, 0.5568, 0.5], ["S", "4c", 0.1216, 0.7275, 0.8868], ["S", "4c", 0.162, 0.4088, 0.9873], ["S", "4c", 0.185, 0.5733, 0.3318], ["S", "4c", 0.247, 0.7542, 0.6257]], "relaxed_in": "r²SCAN+rVV10", "starting_structure": "a guess, made by putting other elements into another crystal's structure, and relaxing or resizing it with learned potentials"}, "values": {"sites": {"Cs1": {"Vzz_1e21_V_per_m2": -2.71, "asymmetry": 0.45, "isotope": "133Cs", "quadrupole_coupling_size_MHz": 0.224, "highest_NQR_line_MHz": 0.047}, "Cs2": {"Vzz_1e21_V_per_m2": -1.94, "asymmetry": 0.23, "isotope": "133Cs", "quadrupole_coupling_size_MHz": 0.161, "highest_NQR_line_MHz": 0.034}, "Si": {"Vzz_1e21_V_per_m2": -1.3, "asymmetry": 0.53}, "B1": {"Vzz_1e21_V_per_m2": -0.49, "asymmetry": 0.42, "Vzz_axis": "towards a neighbouring S", "isotope": "11B", "quadrupole_coupling_size_MHz": 0.48, "highest_NQR_line_MHz": 0.247}, "B2": {"Vzz_1e21_V_per_m2": 2.31, "asymmetry": 0.25, "Vzz_axis": "at 89° to its shortest bond (to S)", "isotope": "11B", "quadrupole_coupling_size_MHz": 2.27, "highest_NQR_line_MHz": 1.14}, "S1": {"Vzz_1e21_V_per_m2": -14.2, "asymmetry": 0.66, "isotope": "33S", "quadrupole_coupling_size_MHz": 23.8, "highest_NQR_line_MHz": 12.7}, "S2": {"Vzz_1e21_V_per_m2": 10.2, "asymmetry": 0.93, "isotope": "33S", "quadrupole_coupling_size_MHz": 17.1, "highest_NQR_line_MHz": 9.71}, "S3": {"Vzz_1e21_V_per_m2": 11.5, "asymmetry": 0.76, "isotope": "33S", "quadrupole_coupling_size_MHz": 19.2, "highest_NQR_line_MHz": 10.5}, "S4": {"Vzz_1e21_V_per_m2": -13.8, "asymmetry": 0.87, "isotope": "33S", "quadrupole_coupling_size_MHz": 23.1, "highest_NQR_line_MHz": 12.9}, "S5": {"Vzz_1e21_V_per_m2": 10.4, "asymmetry": 0.68, "isotope": "33S", "quadrupole_coupling_size_MHz": 17.4, "highest_NQR_line_MHz": 9.35}}}, "ground_state": {"method": "r²SCAN+rVV10", "program": "dft", "energy_above_hull_meV_per_atom": 0, "magnetic_order": "none"}, "notes_on_the_results": {"notes": ["By Löwdin's projections, B1's p orbital along the axis of Vzz holds 0.80 electrons, and the two across it 0.76 each on average; B2's p orbital along the axis of Vzz holds 0.63 electrons, and the two across it 0.83 each on average. These counts move charge from anions to cations, so they compare only between sites with like neighbours, and to about 0.03 electron. In our tests such counts followed large changes of a gradient, but not always those of about 10%.", "Where the asymmetry is near 1, Vzz's sign and axis say little."]}, "run_times": {"this_property": ["r²SCAN+rVV10 single point with electric field gradients (16 atoms, 5×5×5 k-mesh): 11 s on 16 vCPUs (AMD EPYC).", "r²SCAN+rVV10 single point (16 atoms, 5×5×5 k-mesh): 35 s on 16 vCPUs (Intel Xeon).", "Together these used 12 vCPU-minutes."]}}